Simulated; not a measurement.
{"conductor": "Cu (fcc)", "boundary": "Σ13 (510)[001] symmetric tilt boundary", "disorientation_deg": 22.6, "guest": "Cl", "series": ["The resistance that guests add to the Σ13 (510)[001] symmetric tilt boundary of Cu (fcc)", "The resistance that Cl adds to conductors' grain boundaries"], "method": "Landauer transmission at zero bias between two semi-infinite perfect crystals, from plane-wave PAW DFT in our DFT code, in r²SCAN, PBEsol and LAK (the meta-GGA of Lebeda, Aschebrock and Kümmel), all on one structure. The junction's potential comes from a slab of 138 atoms, with about 15 Å or more of each crystal, k-points that span 38 Å or more, a Gaussian smearing of 0.1 eV and no search for lower electronic states. Each crystal's potential comes from a bulk run of its own. The plane waves fade out smoothly around 450 eV in r²SCAN, 390 eV in PBEsol and 570 eV in LAK. The conductance per area, G, is averaged over the electrons' energies at 300 K, with the atoms at rest, and is summed over 411 inequivalent k-points in r²SCAN, which the program refined. With G₁ and G₂ the perfect crystals' ballistic conductances, the specific resistance is 1/G − (1/G₁ + 1/G₂)/2, a formula that takes the arriving electrons' directions to be randomised. 1 fΩ m² is 10⁻¹⁵ Ω m². Those sizes and methods are of the cell with 3.07 guests per nm². The clean boundary has the same cutoffs, in its own repeat.", "structure_found_by": "The clean boundary is flat, ordered and at 0 K. 1,031 trials on interatomic potentials, ranked by the learned potential PET-MAD, proposed its forms. r²SCAN relaxed the best in a periodic bicrystal, whose boundaries are about 12 Å apart, and this is the lowest that ended soundly, or the simplest that ties with it. It was then set between two perfect crystals at r²SCAN's lattice, which were held at the offset of that bicrystal's grains, and r²SCAN relaxed the 18 Å between them again, in a slab with about 7 Å or more of each. At 1.02 guests per nm², a learned potential proposed the guest's sites, r²SCAN relaxed 7 of them, and the lowest sound one was taken. Each denser cell starts from that site in a smaller repeat, with no new search, so it needn't be the lowest form at its coverage, and whether it would form wasn't calculated. Every cell was relaxed as a bicrystal with guests at one of its two boundaries, whose grains could part and slide, and then between perfect crystals as the clean one was. The guests are an ordered array, and not a random one. The dilute guest had no moment over 0.1 μB, so no cell has spin.", "tests": "On 15 ordered grain boundaries in 11 conductors, 25 Å of each crystal in the slab changed the resistance by at most 0.5%. Relaxing a region about 10 Å thicker around each of those boundaries changed its resistance by at most 2%. As a second code, SIESTA with TBtrans repeated 200 of our smaller ordered boundaries in PBEsol, on the same structures and by the same formula. Of those, 95 had a guest, and 183 were drawn at random. It gave no result on 2 more. Our DFT code's whole resistance differed from SIESTA's by a median 1.3%, and by at most 20%. In seven null tests, in which the guest was the host's own atom in a shaken supercell, the resistance came within 1.5% of the clean boundary's, and our margin for a real change is twice that. Without the refined run, what the guests add in the main method moved by a median 0.2% of the clean boundary's resistance, and by at most 3%, in 51 cells of 19 cases. A null test at copper's coherent twin was then 3.6% off, so without that run the margin is 7% at a boundary that reflects under a tenth.", "lab_check": "We found no usable measurement of what a known amount of an impurity adds to a boundary's resistance. On elemental metals' clean boundaries this method missed its lab check, as in earlier studies, since real polycrystals resisted up to several times as much.", "the_dilute_site": {"about": "In r²SCAN, PBEsol and RPBE, on r²SCAN's structures, scaled to each method's lattice, at a fixed length and at 0 K. A negative energy favours the boundary over the guest's lowest site in the bulk. In 20 tests, twice the area moved such an energy by about 0.04 eV on average (3 to 6% of the mean size), and by 0.2 eV at most. The lab check above isn't of these energies.", "sort": "in place of Cu", "distance_from_the_boundary's_plane_A": 0.85, "segregation_energy_eV": {"r²SCAN": -1.4, "PBEsol": -1.22, "RPBE": -1.19}}, "by_coverage": [{"guests_per_nm2": 1.02, "guests'_spacing_along_their_rows_and_between_those_A": [9.1, 10.8], "doubts": ["Some of these results are doubtful; see the notes after them."], "results": {"r²SCAN": {"specific_resistance_fOhm_m2": 0.249, "conductance_per_fOhm_m2": 0.8814, "perfect_crystal's_ballistic_conductance_per_fOhm_m2": 1.13, "percent_of_channels_reflected": 21.9, "program's_estimate_of_the_k_sum's_error_in_the_conductance_percent": 0.5}, "PBEsol": {"specific_resistance_fOhm_m2": 0.244, "conductance_per_fOhm_m2": 0.8871, "perfect_crystal's_ballistic_conductance_per_fOhm_m2": 1.13, "percent_of_channels_reflected": 21.6, "program's_estimate_of_the_k_sum's_error_in_the_conductance_percent": 0.6}, "LAK": {"specific_resistance_fOhm_m2": 0.254, "conductance_per_fOhm_m2": 0.8751, "perfect_crystal's_ballistic_conductance_per_fOhm_m2": 1.13, "percent_of_channels_reflected": 22.3, "program's_estimate_of_the_k_sum's_error_in_the_conductance_percent": 0.5}}, "clean_boundary's_specific_resistance_fOhm_m2": {"r²SCAN": 0.112, "PBEsol": 0.111, "LAK": 0.115}, "added_resistance_fOhm_m2": {"r²SCAN": 0.137, "PBEsol": 0.132, "LAK": 0.139}, "added_as_percent_of_the_clean": {"r²SCAN": 122, "PBEsol": 119, "LAK": 121}, "agreement": "All 3 methods with a value have it raise the resistance, by 119% to 122%.", "in_r²SCAN": {"guest's_neighbours_within_1.25_times_its_shortest_bonds_A": {"Cu": [2.27, 2.27, 2.34, 2.45]}, "widening_over_the_clean_boundary_A": 0.09, "grains'_slide_from_the_start_A": 0.04, "largest_change_in_a_distance_under_3.5_A_from_the_start_A": 0.09, "guest's_Bader_charge_e": -0.61}, "notes_on_the_results": {"doubts": ["In r²SCAN and PBEsol and LAK this cell or the clean one lacks the second, refined self-consistent run, so their difference is less sure."]}}, {"guests_per_nm2": 3.07, "guests'_spacing_along_their_rows_and_between_those_A": [3.6, 9.1], "doubts": ["Some of these results are doubtful; see the notes after them."], "results": {"r²SCAN": {"specific_resistance_fOhm_m2": 0.552, "conductance_per_fOhm_m2": 0.6959, "perfect_crystal's_ballistic_conductance_per_fOhm_m2": 1.13, "percent_of_channels_reflected": 38.4, "program's_estimate_of_the_k_sum's_error_in_the_conductance_percent": 0.5}, "PBEsol": {"specific_resistance_fOhm_m2": 0.521, "conductance_per_fOhm_m2": 0.7122, "perfect_crystal's_ballistic_conductance_per_fOhm_m2": 1.13, "percent_of_channels_reflected": 37.1, "program's_estimate_of_the_k_sum's_error_in_the_conductance_percent": 0.4}, "LAK": {"specific_resistance_fOhm_m2": 0.575, "conductance_per_fOhm_m2": 0.6839, "perfect_crystal's_ballistic_conductance_per_fOhm_m2": 1.13, "percent_of_channels_reflected": 39.3, "program's_estimate_of_the_k_sum's_error_in_the_conductance_percent": 0.5}}, "clean_boundary's_specific_resistance_fOhm_m2": {"r²SCAN": 0.112, "PBEsol": 0.111, "LAK": 0.115}, "added_resistance_fOhm_m2": {"r²SCAN": 0.44, "PBEsol": 0.41, "LAK": 0.46}, "added_as_percent_of_the_clean": {"r²SCAN": 392, "PBEsol": 368, "LAK": 399}, "agreement": "All 3 methods with a value have it raise the resistance, by 368% to 399%.", "in_r²SCAN": {"guest's_neighbours_within_1.25_times_its_shortest_bonds_A": {"Cu": [2.32, 2.32, 2.38, 2.39, 2.88, 2.89]}, "widening_over_the_clean_boundary_A": 0.27, "grains'_slide_from_the_start_A": 0.32, "largest_change_in_a_distance_under_3.5_A_from_the_start_A": 0.42, "guest's_Bader_charge_e": -0.6}, "notes_on_the_results": {"doubts": ["In r²SCAN and PBEsol and LAK this cell or the clean one lacks the second, refined self-consistent run, so their difference is less sure."]}}], "the_boundary": {"about": "In r²SCAN, for the clean boundary in the periodic bicrystal. A bond joins atoms within 3.05 Å. An atom is disturbed if its neighbours lie, as a root mean square, over a tenth of the shortest bond from their places in either grain.", "lattice_constants_A": [3.576, 3.576, 3.576], "energy_J_m2": 0.942, "excess_volume_A3_per_A2": 0.22, "repeat's_area_A2": 32.6, "the_boundary's_plane_is": "a mirror", "disturbed_atoms_per_nm2": 30.7, "net_bonds_missing_per_nm2": 6.1, "shortest_distances_A": {"bicrystal": {"Cu–Cu": 2.31}, "bulk": {"Cu–Cu": 2.53}}}, "structure_at_3.07_guests_per_nm2": {"guest's_place_among_the_atoms_between_counted_from_0": 23, "repeat_in_the_plane_A": [[3.5757, 0.0, 0.0], [0.0, 9.1162, 0.0]], "lower_crystal": {"fills_the_heights_below_A": 2.911, "vectors_A": [[-3.5757, 0.0, 0.0], [0.0, -9.1162, 0.0], [1.7878, -1.7531, 0.3506]], "atoms_A": [["Cu", 2.686, 5.453, 5.891]]}, "atoms_between_A": [["Cu", 2.687, 1.247, 3.085], ["Cu", 0.899, 8.609, 3.433], ["Cu", 2.687, 6.85, 3.793], ["Cu", 0.901, 5.101, 4.149], ["Cu", 2.684, 3.351, 4.491], ["Cu", 0.9, 1.605, 4.829], ["Cu", 2.687, 8.963, 5.18], ["Cu", 0.898, 7.21, 5.543], ["Cu", 2.691, 5.438, 5.907], ["Cu", 0.894, 3.689, 6.259], ["Cu", 2.688, 1.96, 6.591], ["Cu", 0.899, 0.239, 6.923], ["Cu", 2.688, 7.58, 7.275], ["Cu", 0.903, 5.78, 7.641], ["Cu", 2.678, 4.004, 8.054], ["Cu", 0.901, 2.305, 8.42], ["Cu", 2.693, 0.609, 8.68], ["Cu", 0.905, 7.953, 8.989], ["Cu", 2.667, 6.173, 9.284], ["Cu", 0.913, 4.297, 9.776], ["Cu", 2.681, 2.638, 10.393], ["Cu", 0.901, 0.933, 10.506], ["Cu", 2.687, 8.284, 10.617], ["Cl", 0.007, 5.67, 11.418], ["Cu", 0.909, 8.29, 12.228], ["Cu", 2.696, 0.937, 12.336], ["Cu", 0.915, 2.644, 12.449], ["Cu", 2.682, 4.309, 13.071], ["Cu", 0.928, 6.182, 13.559], ["Cu", 2.691, 7.96, 13.857], ["Cu", 0.903, 0.621, 14.162], ["Cu", 2.695, 2.315, 14.422], ["Cu", 0.918, 4.017, 14.792], ["Cu", 2.693, 5.791, 15.201], ["Cu", 0.908, 7.593, 15.569], ["Cu", 2.697, 0.252, 15.921], ["Cu", 0.908, 1.972, 16.25], ["Cu", 2.702, 3.699, 16.582], ["Cu", 0.904, 5.454, 16.939], ["Cu", 2.697, 7.224, 17.297], ["Cu", 0.908, 8.98, 17.662], ["Cu", 2.695, 1.622, 18.018], ["Cu", 0.911, 3.367, 18.352], ["Cu", 2.693, 5.117, 18.689], ["Cu", 0.908, 6.868, 19.051], ["Cu", 2.695, 8.624, 19.409], ["Cu", 0.907, 1.264, 19.758], ["Cu", 2.697, 3.023, 20.112], ["Cu", 0.906, 4.771, 20.456], ["Cu", 2.695, 6.52, 20.802], ["Cu", 0.907, 8.277, 21.16], ["Cu", 2.694, 0.916, 21.511]], "upper_crystal": {"fills_the_heights_above_A": 21.686, "vectors_A": [[3.5757, 0.0, 0.0], [0.0, 9.1162, 0.0], [-1.7878, 1.7531, 0.3506]], "atoms_A": [["Cu", 2.694, 5.122, 18.705]]}}, "run_times": ["r²SCAN relaxation between two leads, in our DFT code (92 atoms): 11 s on one H200.", "r²SCAN relaxation of a bicrystal and its third vector, in our DFT code, 2 runs (204 atoms): 11 to 24 s each on one H100.", "r²SCAN relaxation between two leads, in our DFT code, 2 runs (92 to 276 atoms): 14 to 26 s each on one H100.", "r²SCAN transmission in our DFT code, 3 runs (138 to 414 atoms): 86 to 592 s each on one H100.", "PBEsol transmission in our DFT code, 2 runs (138 to 414 atoms): 81 to 646 s each on one H100.", "LAK transmission in our DFT code, 3 runs (138 to 414 atoms): 101 to 646 s each on one H100.", "PBEsol transmission in our DFT code (138 atoms): 1,409 s on 32 vCPUs (Intel Xeon).", "r²SCAN relaxation of a bicrystal and its third vector, in our DFT code, 2 runs (68 atoms): 42 to 124 s each on 16 vCPUs (AMD EPYC, Intel Xeon 6975P-C)."]}